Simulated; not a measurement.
{"material": "amorphous SiO₂/largely crystalline HfO₂ with an oxide layer of 50% Ca and 50% U", "family": "dipole layers between amorphous silica and largely crystalline hafnia", "design": {"dopant": "U", "codopant": "Ca", "share": 50}, "added_cations_1e14_per_cm2": {"Ca": 3.63, "U": 3.63}, "method": "Learned potentials made this structure. NEP89 quenched the two films, and PET-MAD relaxed them, and then, with every mass set to 25 u, melted the middle of the stack at 5000 K, held it at 3200 K for 4.5 ps, cooled it to 1400 K in 9 ps and then to 100 K, and relaxed it. r²SCAN at 500 eV (PAW, Γ point, dipole correction) then relaxed it for up to 12 steps, towards 0.12 eV/Å. Atoms tagged 0 stayed where the potentials put them, and those tagged 2 moved as one body. The undoped stacks' and crystalline oxides' values were calculated beforehand in the DFT code, with the same PAW files. A threshold shift is the vacuum step of a blank, which is the same stack with a layer of HfO₂, less this stack's.", "check_against_measurements": "This method missed its check: for six elements, differences between mean shifts were 0.32 V off, where 0.25 was allowed and predicting no change gives 0.44. That supports a large change's direction, and not its size. The other quantities are unchecked. No measured shift was compared for Ca. No measured shift was compared for U.", "limits": "There is no silicon channel, gate metal or fixed charge, and the layer was put at the interface by hand. The potentials have no explicit long-range electrostatics. PET-MAD's energies favour large dipoles more than r²SCAN's do, so it probably exaggerates differences between layers. The slab's free faces can set its gap. The melt's height is fixed by an assumed volume for each oxide, which the added thickness mostly repeats.", "note": "This is one small glass. Its step scatters from glass to glass by 0.6 to 1.2 V, depending on the layer, so only the mean of many is a prediction. A state's shares are as the DFT code divides it among the atoms, and another division would give other shares.", "zero_of_the_shifts": "The blank only adds HfO₂ to HfO₂, which should shift nothing, yet its vacuum step lies 0.26 ± 0.05 V from that of the stack with no layer, for an unknown cause. So the zero of these shifts is unsure by about that much, and those from the blank were mostly more negative than the measured ones.", "threshold_shift_of_all_cells_V": {"mean": -0.321, "standard_error": 0.074, "cells": 124, "mean_from_the_stack_with_no_layer": -0.041}, "r2SCAN": {"vacuum_step_hafnia_less_silica_eV": -1.726, "slab_gap_eV": 1.7, "highest_filled_state_shares": {"O": 0.94, "Si": 0.03, "Hf": 0.0, "Ca": 0.02, "U": 0.0}, "lowest_empty_state_shares": {"O": 0.09, "Si": 0.0, "Hf": 0.0, "Ca": 0.0, "U": 0.91}, "threshold_shift_V": 0.555, "largest_force_left_eV_per_angstrom": 1.144, "dopants": {"Ca": {"effective_coordination_number": 4.46, "oxygen_bond_angstrom": 2.334, "share_of_its_oxygens_on_Si": 0.41, "share_of_its_oxygens_on_Hf": 0.41}, "U": {"effective_coordination_number": 4.04, "oxygen_bond_angstrom": 1.975, "share_of_its_oxygens_on_Si": 0.24, "share_of_its_oxygens_on_Hf": 0.29}}, "Si_O_Si_bridges": 42, "oxygens_on_one_Si": 13, "O_O_bonds": 0}, "structure_from_the_learned_potentials": {"cell_angstrom": [10.5, 10.5, 30.0], "elements": "O O O O O Si Si O O O O O O O Si O O Si O O O Si Si Si Si O O Si O O O Si O Si O O O O O O O Si O O O Si O Si O O Si Si O O Si O Si O O Si Si O O O Si O Si O O Si O Si Hf Hf Hf Hf Hf O O O O Hf O O Hf O Hf Hf Hf O O O O Hf O Hf O O O O O O O O O O O O O O O Hf Hf O Hf O Hf O O O Hf O Hf O O O O Hf O Hf O Hf Hf Hf O O O O O O O O O Hf O O O O O O Ca O O O O O O Ca U O U U Ca O O U Ca O", "tags": "111011110011111000011110100010110000011011011000010000010010110001100001212121212122212122111222111222212211211212212212111122111111212212212211111111111111111111111111", "positions_angstrom": [[6.399, 3.197, 19.878], [2.498, 7.394, 10.624], [2.115, 4.438, 10.236], [6.349, 4.383, 5.966], [6.814, 9.144, 9.387], [7.835, 3.111, 18.984], [1.625, 3.81, 11.67], [6.432, 8.585, 18.648], [3.03, 7.819, 6.318], [0.044, 4.913, 8.697], [2.567, 9.937, 10.69], [5.364, 2.449, 15.935], [6.527, 0.746, 11.165], [0.188, 3.431, 15.522], [3.516, 9.755, 11.982], [4.617, 9.996, 6.487], [5.6, 1.878, 5.972], [1.66, 4.864, 8.753], [2.139, 3.711, 7.721], [0.886, 4.902, 12.551], [7.517, 0.961, 15.593], [6.797, 2.335, 11.538], [2.454, 8.678, 9.635], [7.954, 4.515, 6.23], [6.976, 2.475, 15.968], [3.749, 8.804, 8.667], [10.024, 2.492, 7.652], [2.183, 3.877, 6.1], [6.546, 3.008, 10.07], [4.959, 3.397, 8.046], [0.179, 0.541, 9.676], [10.071, 1.613, 10.685], [3.728, 3.622, 5.67], [8.817, 10.15, 6.366], [9.662, 0.844, 5.635], [1.021, 2.878, 5.504], [1.15, 9.013, 8.665], [5.509, 2.733, 12.457], [6.331, 6.631, 9.63], [2.187, 6.271, 8.158], [0.655, 2.461, 11.586], [4.081, 2.191, 11.918], [5.723, 0.973, 8.445], [9.639, 8.697, 10.41], [4.974, 9.086, 11.445], [6.803, 7.678, 8.517], [1.872, 5.429, 5.691], [10.202, 9.527, 9.149], [5.679, 7.827, 7.348], [3.8, 0.735, 12.565], [5.149, 3.364, 6.418], [10.038, 2.383, 6.024], [9.385, 9.998, 7.868], [8.171, 4.303, 7.846], [5.798, 0.552, 6.863], [4.121, 2.106, 10.279], [9.48, 3.697, 8.594], [8.848, 3.365, 5.484], [9.918, 8.925, 13.032], [4.233, 8.568, 7.153], [6.436, 9.656, 10.883], [9.28, 2.855, 9.962], [7.244, 10.468, 6.483], [8.555, 5.945, 5.714], [9.135, 7.288, 6.433], [2.987, 3.278, 12.371], [5.33, 2.356, 9.209], [8.223, 7.359, 7.792], [0.26, 7.228, 6.611], [1.817, 6.752, 6.646], [8.934, 8.699, 5.632], [9.091, 9.452, 11.79], [0.956, 1.355, 24.08], [5.135, 4.831, 20.411], [3.551, 3.105, 22.995], [10.274, 8.35, 20.322], [8.799, 6.605, 22.971], [3.897, 3.076, 20.843], [2.434, 4.854, 22.699], [6.241, 6.437, 20.129], [7.679, 4.856, 22.687], [2.392, 3.249, 19.173], [4.922, 3.109, 24.468], [7.364, 10.099, 24.505], [6.216, 1.354, 24.091], [9.008, 10.135, 20.841], [3.552, 6.607, 22.992], [1.004, 1.926, 16.548], [8.797, 10.105, 22.97], [2.108, 3.103, 24.516], [9.936, 0.56, 16.623], [9.078, 6.64, 20.735], [3.798, 8.223, 18.861], [6.216, 4.855, 24.088], [10.166, 3.105, 24.446], [0.96, 4.852, 24.082], [8.72, 6.059, 16.256], [0.953, 10.275, 20.358], [1.181, 4.95, 18.837], [4.961, 1.361, 22.509], [4.961, 8.355, 22.508], [7.365, 6.605, 24.502], [2.107, 6.605, 24.508], [3.814, 10.033, 20.799], [7.68, 8.354, 22.684], [10.208, 1.358, 22.49], [6.33, 10.11, 20.715], [9.044, 3.129, 20.936], [10.209, 8.359, 22.492], [8.701, 4.509, 18.979], [2.255, 0.049, 17.286], [6.218, 8.352, 24.086], [7.66, 10.121, 19.215], [7.364, 3.106, 24.504], [0.96, 8.356, 24.079], [3.805, 6.612, 20.894], [3.549, 10.108, 22.991], [4.92, 10.108, 24.463], [5.789, 0.79, 18.432], [2.106, 10.106, 24.512], [2.467, 9.863, 19.176], [7.833, 8.578, 15.201], [5.048, 1.262, 20.342], [9.022, 8.677, 18.762], [10.167, 6.606, 24.446], [4.92, 6.607, 24.468], [1.078, 3.139, 20.722], [5.264, 8.253, 20.327], [1.053, 6.588, 20.783], [2.396, 6.546, 19.362], [3.748, 4.889, 18.964], [10.234, 4.866, 20.382], [8.797, 3.106, 22.972], [10.262, 1.524, 20.356], [2.433, 1.357, 22.696], [10.208, 4.853, 22.494], [4.369, 10.194, 15.85], [2.435, 8.359, 22.698], [4.959, 4.86, 22.509], [3.424, 1.345, 19.099], [10.164, 10.111, 24.445], [7.68, 1.354, 22.693], [1.789, 0.802, 14.892], [4.29, 1.284, 17.071], [2.778, 2.744, 17.084], [9.703, 1.532, 14.056], [8.493, 1.566, 19.127], [0.69, 2.06, 18.537], [2.974, 7.862, 15.913], [6.166, 6.404, 16.506], [5.107, 8.271, 16.862], [2.835, 8.824, 13.118], [0.351, 8.904, 15.406], [7.594, 3.603, 14.955], [6.219, 6.243, 13.536], [9.06, 5.271, 13.623], [9.178, 0.578, 11.596], [1.04, 7.258, 12.398], [9.516, 3.411, 13.816], [7.529, 9.029, 11.919], [7.4, 6.074, 14.981], [9.094, 10.017, 15.224], [4.96, 6.647, 11.226], [1.272, 8.202, 18.855], [8.097, 2.881, 12.278], [2.381, 9.511, 15.3], [7.849, 6.661, 18.448], [7.386, 3.035, 17.424]]}, "structure_after_r2SCAN": {"cell_angstrom": [10.5, 10.5, 30.0], "elements": "O O O O O Si Si O O O O O O O Si O O Si O O O Si Si Si Si O O Si O O O Si O Si O O O O O O O Si O O O Si O Si O O Si Si O O Si O Si O O Si Si O O O Si O Si O O Si O Si Hf Hf Hf Hf Hf O O O O Hf O O Hf O Hf Hf Hf O O O O Hf O Hf O O O O O O O O O O O O O O O Hf Hf O Hf O Hf O O O Hf O Hf O O O O Hf O Hf O Hf Hf Hf O O O O O O O O O Hf O O O O O O Ca O O O O O O Ca U O U U Ca O O U Ca O", "tags": "111011110011111000011110100010110000011011011000010000010010110001100001212121212122212122111222111222212211211212212212111122111111212212212211111111111111111111111111", "positions_angstrom": [[6.365, 4.566, 19.819], [2.532, 7.503, 10.684], [2.154, 4.482, 10.227], [6.349, 4.383, 5.966], [6.837, 9.147, 9.398], [7.876, 4.548, 18.994], [1.675, 3.803, 11.628], [6.413, 9.938, 18.305], [3.03, 7.819, 6.318], [0.044, 4.913, 8.697], [2.618, 10.056, 10.613], [5.539, 3.48, 15.663], [6.682, 0.806, 11.13], [0.207, 4.459, 15.21], [3.539, 9.873, 11.919], [4.617, 9.996, 6.487], [5.6, 1.878, 5.972], [1.66, 4.864, 8.753], [2.139, 3.711, 7.721], [0.853, 4.878, 12.474], [7.69, 2.02, 16.389], [6.857, 2.404, 11.5], [2.458, 8.739, 9.636], [7.954, 4.515, 6.23], [7.081, 3.583, 16.163], [3.749, 8.804, 8.667], [10.024, 2.492, 7.652], [2.183, 3.877, 6.1], [6.571, 3.048, 10.032], [4.959, 3.397, 8.046], [0.158, 0.538, 9.676], [10.127, 1.594, 10.734], [3.728, 3.622, 5.67], [8.817, 10.15, 6.366], [9.662, 0.844, 5.635], [1.021, 2.878, 5.504], [1.15, 9.013, 8.665], [5.574, 2.761, 12.445], [6.317, 6.646, 9.63], [2.187, 6.271, 8.158], [0.794, 2.429, 11.528], [4.13, 2.295, 11.911], [5.723, 0.973, 8.445], [9.606, 8.739, 10.403], [5.014, 9.233, 11.438], [6.803, 7.678, 8.517], [1.872, 5.429, 5.691], [10.202, 9.527, 9.149], [5.679, 7.827, 7.348], [3.768, 0.855, 12.575], [5.149, 3.364, 6.418], [10.038, 2.383, 6.024], [9.385, 9.998, 7.868], [8.171, 4.303, 7.846], [5.798, 0.552, 6.863], [4.157, 2.138, 10.286], [9.48, 3.697, 8.594], [8.848, 3.365, 5.484], [9.94, 8.63, 13.002], [4.233, 8.568, 7.153], [6.519, 9.713, 10.885], [9.332, 2.845, 9.987], [7.244, 10.468, 6.483], [8.555, 5.945, 5.714], [9.135, 7.288, 6.433], [3.073, 3.423, 12.353], [5.355, 2.366, 9.198], [8.223, 7.359, 7.792], [0.26, 7.228, 6.611], [1.817, 6.752, 6.646], [8.934, 8.699, 5.632], [9.173, 9.412, 11.872], [0.871, 2.747, 23.717], [5.068, 6.226, 20.073], [3.465, 4.497, 22.632], [10.187, 9.762, 19.922], [8.714, 7.997, 22.609], [3.783, 4.488, 20.478], [2.349, 6.246, 22.336], [6.186, 7.81, 19.768], [7.594, 6.248, 22.324], [2.377, 4.627, 18.797], [4.836, 4.501, 24.106], [7.278, 11.491, 24.142], [6.13, 2.745, 23.728], [8.921, 11.43, 20.416], [3.466, 7.999, 22.629], [1.153, 3.06, 16.217], [8.712, 11.497, 22.608], [2.022, 4.494, 24.153], [10.267, 1.583, 16.812], [9.013, 8.113, 20.318], [3.778, 9.611, 18.541], [6.131, 6.247, 23.726], [10.08, 4.496, 24.084], [0.875, 6.244, 23.719], [9.011, 7.283, 15.819], [0.899, 11.657, 20.034], [1.177, 6.332, 18.48], [4.875, 2.753, 22.147], [4.876, 9.747, 22.145], [7.279, 7.997, 24.14], [2.021, 7.997, 24.146], [3.754, 11.404, 20.477], [7.595, 9.746, 22.321], [10.123, 2.75, 22.127], [6.276, 11.509, 20.36], [8.907, 4.526, 20.528], [10.123, 9.751, 22.129], [8.716, 5.964, 18.7], [2.392, 1.308, 16.939], [6.132, 9.744, 23.724], [7.544, 11.579, 18.781], [7.279, 4.498, 24.142], [0.874, 9.748, 23.716], [3.74, 7.986, 20.534], [3.464, 11.5, 22.628], [4.835, 11.5, 24.1], [5.745, 2.181, 18.18], [2.02, 11.498, 24.15], [2.445, 11.233, 18.874], [7.837, 9.814, 15.154], [4.988, 2.672, 20.043], [9.004, 10.174, 18.111], [10.082, 7.998, 24.083], [4.835, 7.998, 24.105], [0.986, 4.539, 20.344], [5.238, 9.646, 19.993], [1.0, 7.997, 20.402], [2.37, 7.947, 18.979], [3.735, 6.281, 18.571], [10.255, 6.301, 20.02], [8.712, 4.498, 22.609], [10.26, 2.88, 19.979], [2.347, 2.749, 22.334], [10.123, 6.245, 22.131], [4.433, 11.285, 15.578], [2.35, 9.751, 22.336], [4.873, 6.252, 22.146], [3.392, 2.702, 18.779], [10.079, 11.503, 24.082], [7.594, 2.746, 22.331], [1.874, 1.863, 14.552], [4.304, 2.461, 16.753], [2.853, 3.999, 16.698], [9.641, 2.189, 14.283], [8.51, 2.967, 18.848], [0.771, 3.388, 18.194], [3.003, 9.021, 15.844], [6.454, 7.551, 16.15], [5.204, 9.351, 16.501], [2.827, 9.08, 13.125], [0.444, 10.037, 15.307], [7.853, 4.458, 15.003], [6.271, 6.831, 13.391], [9.032, 5.846, 13.204], [9.376, 0.565, 11.796], [1.084, 7.288, 12.492], [9.47, 4.001, 13.624], [7.569, 9.086, 11.96], [7.67, 7.075, 14.611], [9.17, 10.955, 15.848], [4.936, 6.787, 11.198], [1.217, 9.606, 18.514], [8.111, 3.04, 12.254], [2.47, 10.577, 14.986], [7.832, 7.977, 18.073], [7.165, 4.506, 17.474]]}, "run_times": ["melt and quench of 2 cells with the learned potential PET-MAD, 64 runs (168 atoms): 3,967 to 7,503 s each on 4 vCPUs (AMD EPYC).", "r²SCAN relaxation, 128 runs (168 atoms): 435 to 2,648 s each on 16 vCPUs (AMD EPYC, Intel Xeon).", "HSE06 single point, 4 runs (168 atoms): 721 to 2,052 s each on 16 vCPUs (AMD EPYC, Intel Xeon)."]}